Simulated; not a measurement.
{"formula": "Nb2AlC", "space_group": "P6_3/mmc", "property": "the elastic constants, and the bulk, shear and Young's moduli, in a hybrid", "method": {"name": "small strains in a hybrid, starting from the crystal as relaxed in HSEsol", "program": "dft", "run_in": "HSEsol", "as_run": ["The DFT code strained the relaxed crystal in HSEsol. Its stresses are corrected for a coarse k-mesh by runs of r²SCAN. r²SCAN has next to no gap there, so that correction is rough."], "in_general": "The crystal is strained slightly along each independent direction, in the hybrid that relaxed it and its own magnetic order. Each cell's atoms are relaxed on a coarse k-mesh, and r²SCAN's change of stress on a fine one corrects for that, except in a magnetic or correlated insulator, or where a strain nearly closes r²SCAN's gap. The moduli are Hill's means at 0 K. The DFT code relaxes the crystal and each strained cell's atoms, and gives the stresses. Our own scripts combine them and fit the constants.", "caveats": ["Those differ slightly, which adds to the error of any difference between the runs, and can by itself fail a check."]}, "caution": "Some of these results are doubtful; see the notes after them.", "values": {"bulk_modulus_in_GPa": 191, "shear_modulus_in_GPa": 129, "Young's_modulus_in_GPa": 315}, "structure": {"cell": {"a": 3.091, "c": 13.755}, "sites": [["Nb", "4f", "1/3", "2/3", 0.5879], ["Al", "2c", "1/3", "2/3", 0.25], ["C", "2a", 0, 0, 0]], "relaxed_in": "HSEsol", "starting_structure": "a calculated one from the Materials Project"}, "notes_on_the_results": {"notes": ["The DFT code strained the relaxed crystal in HSEsol. Its stresses are corrected for a coarse k-mesh by runs of r²SCAN. r²SCAN has next to no gap there, so that correction is rough.", "Elastic constants in GPa (atoms relaxed under strains of about 2%, x along a and y in the plane of a and b): C₁₁ = 342, C₁₂ = 102, C₁₃ = 126, C₃₃ = 323, C₄₄ = 158.", "A polycrystal, by Hill's mean: bulk modulus 191 GPa, shear modulus 129 GPa, Young's modulus 315 GPa, Poisson's ratio 0.23.", "With 162 k-points on the coarse mesh in place of 128, the bulk and shear moduli are 191 and 130 GPa, and single strains' stiffnesses move by up to 4%.", "Held at the hybrid's lattice and not its own, and with its atoms relaxed, r²SCAN gives a bulk modulus of 205 GPa and a shear modulus of 126 GPa."], "on_the_method": {"caveats": ["With 162 k-points on the coarse mesh in place of 128, the bulk and shear moduli are 191 and 130 GPa, and single strains' stiffnesses move by up to 4%."]}}, "run_times": {"this_calculation": ["r²SCAN relaxation in a fixed cell for the elastic constants, 5 runs (8 atoms, 2,420 k-points): from 14 s (4 steps) to 96 s (5 steps) on 16 vCPUs, summing to 3.5 min.", "HSEsol relaxation in a fixed cell for the elastic constants, 4 runs (8 atoms, 128 k-points): from 60 s to 2.3 min (both of those: 5 steps) on 16 vCPUs, summing to 6.7 min.", "r²SCAN single point for the elastic constants, 8 runs (8 atoms): from 8 s to 22 s (both of those: 162 k-points) on 4 vCPUs (Intel Xeon), summing to 2.0 min.", "r²SCAN single point for the elastic constants, 2 runs (8 atoms, 2,420 k-points): 21 to 27 s each on 4 vCPUs (Intel Xeon).", "r²SCAN single point for the elastic constants, 2 runs (8 atoms, 2,420 k-points): 11 to 19 s each on 16 vCPUs (AMD EPYC).", "HSEsol single point for the elastic constants, 4 runs (8 atoms, 162 k-points): 27 to 97 s each on 16 vCPUs (Intel Xeon), summing to 3.4 min.", "Together these used 4.0 vCPU-hours."]}}